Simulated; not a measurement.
{"formula": "PtSbSe", "space_group": "P2_13", "property": "surface energy and work function", "of": {"face": "(1 1 1)", "terminations": ["half a plane of Se, with Sb at 0.93 Å beneath it as cut", "half a plane of Se, with 3 Sb at 0.89 Å beneath it as cut"]}, "method": {"name": "r²SCAN on a slab", "program": "dft", "known_error": "In our r²SCAN tests, work functions were 0.2 eV too low on average and up to 0.7 (37 faces of 16 crystals), and five elements' mean surface energies within 21% of measurement; compounds' are untested."}, "notes": ["The surface stress is rough: in our test on one face of a metal, it went from 0.8 to 1.9 N/m with the mesh and the thickness.", "The cut leaves half of one plane on each side, and a face that ends in a whole plane can have very different values.", "The cut breaks 6.4 Pt–Se (2.66 Å), 4.2 Pt–Sb (2.65 Å) and 3.5 Sb–Se (2.68 Å) bonds per nm², for the two new faces together.", "The slab's two sides differ, so its energy and stress are their means, and any pair of numbers is in the order of the terminations.", "The slab is bare and stoichiometric. A learned potential (PET-OMat) chose its cut and starting positions, from which r²SCAN relaxed it, with its middle held. A reconstruction may have been missed, and no other thickness was tried.", "The values leave out spin–orbit coupling."], "structure": {"cell": {"a": 6.39}, "sites": [["Pt", "4a", 0.0002, 0.0002, 0.0002], ["Sb", "4a", 0.6234, 0.6234, 0.6234], ["Se", "4a", 0.3815, 0.3815, 0.3815]], "relaxed_in": "r²SCAN", "starting_structure": "a calculated one from the Materials Project", "slab": {"atoms": 72, "thickness_A": 11.1, "surface_cell": {"a": 9.04, "b": 15.65, "gamma": 90.0}}}, "values": {"mean_surface_energy_J_per_m2": 0.76, "work_function_eV": [5.13, 4.69], "mean_tensile_surface_stress_averaged_over_directions_N_per_m": 1.8, "outer_atoms_move_out_from_slab_middle_A": [{"Se": {"least": -0.42, "greatest": -0.14}}, {"Se": -0.2}]}, "ground_state": {"method": "r²SCAN", "program": "dft", "energy_above_hull_meV_per_atom": 22, "magnetic_order": "none"}, "notes_on_the_results": {"notes": ["Relaxing forms new Sb–Se bonds of 2.70 Å in place of severed ones.", "Another cut of this face gives 0.8 J/m², as the mean of its two sides."]}, "run_times": {"this_property": ["The learned potential PET-OMat, first guess at the structure, which DFT may not use (12 atoms): 8 s on 4 vCPUs (AMD EPYC).", "The learned potential PET-OMat, screening and relaxations of candidate slabs, 3 runs (at most 112 atoms): from 74 s (1 face) to 2.8 min (8 faces) on 16 vCPUs (AMD EPYC), summing to 5.5 min.", "r²SCAN relaxation in a fixed cell, 5 runs (cell with vacuum): from 39 s (36 atoms, 16 k-points, 6 steps) to 5.9 min (72 atoms, 12 k-points, 7 steps) on 16 vCPUs (AMD EPYC), summing to 10 min.", "r²SCAN single point, 8 runs: from 23 s (12 atoms, 891 k-points) to 3.8 min (72 atoms, 24 k-points, cell with vacuum) on 16 vCPUs (AMD EPYC), summing to 11 min.", "r²SCAN single point (12 atoms, 648 k-points): 71 s on 4 vCPUs (AMD EPYC).", "Together these used 7.1 vCPU-hours.", "These runs were for 5 cuts of its faces together."]}}